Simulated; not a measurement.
{"formula": "La2Ni15In2", "space_group": "R-3m", "property": "magnetocrystalline anisotropy and orbital moments", "method": {"name": "r²SCAN with spin–orbit coupling, in the projected form, by second variation, summed by tetrahedra, without the spins' canting", "program": "dft", "known_error": "On 20 ferromagnetic metals in our tests, given their measured structures and orders, it had the measured easy direction for 16 and the anisotropy constant within a factor of two for 10, but another order can reverse its sign. r²SCAN has no unique form for spins that can tilt. On 60 random magnets with small cells, in the DFT code but with smearing, older PAW data and coarser k-meshes, the spin–orbit part in its multicollinear form, which we trust less, differed from the projected form's by a median of 21%, and had the other sign for 6."}, "notes": ["The anisotropy is for 0 K, and includes the dipolar energy. We haven't tested the orbital moments against measurements.", "An element's sites are numbered as they come in the structure.", "The remaining notes are on the crystal's structure and ground state.", "r²SCAN can give a metal moments that are too large, or that the real one lacks, and can choose the wrong order."], "caution": "Some of these results are doubtful; see the notes after them.", "values": {"anisotropy_constant_MJ_per_m3": 0.017, "anisotropy_energy_meV_per_magnetic_atom": 0.0019, "easy_axis": "c", "direction_is_clear_of_the_k_point_error": false, "spin_magnetisation_T": 0.27, "orbital_moments_μB": {"spins along c": {"La": -0.007, "Ni1": 0.028, "Ni2": 0.038, "Ni3": 0.031}, "spins along a": {"La": -0.008, "Ni1": 0.03, "Ni2": 0.048, "Ni3": 0.032}}}, "structure": {"cell": {"a": 8.512, "c": 12.441}, "sites": [["La", "6c", 0, 0, 0.356], ["Ni", "9d", 0.5, 0, 0.5], ["Ni", "18f", 0.2977, 0, 0], ["Ni", "18h", 0.1663, 0.8337, 0.4893], ["In", "6c", 0, 0, 0.107]], "relaxed_in": "r²SCAN", "starting_structure": "a calculated one from the Alexandria database"}, "ground_state": {"method": "r²SCAN", "program": "dft", "energy_above_hull_meV_per_atom": 83, "magnetic_order": "ferromagnetic"}, "notes_on_the_results": {"notes": ["Spin–orbit coupling is added to the collinear state by second variation. In r²SCAN the spin moments within atomic spheres are La −0.07, Ni1 0.42, Ni2 0.54, Ni3 0.45 μB.", "The easy axis comes out as c. Spins at right angles to it, along a, cost 0.0019 meV per magnetic atom more, so K = 0.0175 MJ/m³, to within about 0.0326 from the k-points and how they are summed. K is too near its error, so which direction is easier isn't settled.", "In meV per magnetic atom, the energy along a less that along c is made of +0.0081 from spin–orbit coupling in second variation with smearing, −0.0071 from removing the smearing and +0.0009 from the dipolar fields between the atoms (without a sample's shape). Half the change in each element's spin–orbit energy is La +0.0031, Ni +0.0077, In −0.0030. That splits what two elements cause together equally between them, and would add up to the first part if second order were exact. The shares leave out what removing the smearing adds, so they are at best a rough guide to which element causes the anisotropy.", "Orbital moments are means over a site's atoms, projected on orthogonalised (Löwdin) atomic orbitals, in second variation, and positive where parallel to the atom's spin.", "The anisotropy field 2|K|/M would be 0.164 T and the hardness 0.55, but no field, magnetic hardness or energy product is given as a value, since K's sign isn't settled.", "The dipolar part is summed over the spin density of the run without spin–orbit coupling. It leaves out each atom's field on itself, taking an atom to be all the points that lie nearest to it.", "In its projected form, r²SCAN sees the spin density only along the direction that is being tested, so a tilt of the spins away from that direction has no exchange field. Symmetry lets the spins cant when they lie along some of these directions. The projected form leaves out the energy of that canting, which can exceed the whole anisotropy, and reverse its sign.", "The finest k-mesh has 1,400 points. The directions' energies are summed on it by tetrahedra, which have no smearing but converge more slowly with the k-mesh. The density, the spin and orbital moments and the elements' shares have a Gaussian smearing of 0.1 eV. The PAW data and the cutoff, of 528 eV, are the defaults of the DFT code."]}, "run_times": {"this_property": ["r²SCAN single point (19 atoms, 175 k-points, spin-polarised): 73 s on 8 vCPUs (Intel Xeon).", "NumPy and SciPy, dipolar sum over the spin density: 18 s on 8 vCPUs (Intel Xeon).", "r²SCAN single point with force-theorem magnetic anisotropy, continued from the converged state (19 atoms, 175 k-points, 1,400-point k-mesh for the non-self-consistent bands, spin-polarised): 14 min on 8 vCPUs (Intel Xeon).", "Together these used 2.1 vCPU-hours."]}}